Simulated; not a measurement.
{"formula": "Ti3V5O16", "space_group": "Cm", "property": "piezoelectric response", "method": {"name": "r²SCAN+U (U = 1.4 eV on Ti and 1 eV on V), from the Berry phases and stresses of strained cells, the Born charges and the vibrations at Γ, at 0 K", "program": "dft", "known_error": "In our tests of r²SCAN on three crystals like wurtzite, d₃₃ was 2 to 20% from the measured one, and a soft crystal's coefficients, or those whose electrons' and atoms' parts largely cancel, can be much further off; none of those tests was on a magnet."}, "notes": ["The remaining notes are on the crystal's structure and ground state.", "r²SCAN+U can choose the wrong magnetic order, or give one to a crystal that really has none.", "A U can give moments to a compound with one d electron that really has none, as it does the metal SrVO₃, and VO₂, whose ions really pair."], "caution": "The crystal's structure or ground state is in some doubt; see the notes after the results.", "values": {"largest_longitudinal_e_C_per_m2": null, "largest_longitudinal_d_pC_per_N": null, "largest_shear_d_pC_per_N": null, "size_of_hydrostatic_d_pC_per_N": null, "largest_longitudinal_g_mV_m_per_N": null, "largest_thickness_coupling_k2_percent": null, "largest_shear_thickness_coupling_k2_percent": null, "largest_clamped_film_e31f_C_per_m2": null, "largest_harvesting_figure_GPa": null, "e_C_per_m2": null, "d_pC_per_N": null}, "structure": {"cell": {"a": 10.065, "b": 5.903, "c": 8.844, "beta": 90.06}, "sites": [["Ti", "2a", 0, 0, 0], ["Ti", "4b", 0.0727, 0.2489, 0.4904], ["V", "2a", 0.3281, 0, 0.4883], ["V", "2a", 0.4974, 0, 0.2101], ["V", "2a", 0.8193, 0, 0.7108], ["V", "4b", 0.2522, 0.2495, 0.9837], ["O", "2a", 0.1586, 0, 0.3869], ["O", "2a", 0.1657, 0, 0.8862], ["O", "2a", 0.3439, 0, 0.095], ["O", "2a", 0.4938, 0, 0.603], ["O", "2a", 0.6345, 0, 0.3569], ["O", "2a", 0.6857, 0, 0.8599], ["O", "2a", 0.8321, 0, 0.1004], ["O", "2a", 0.989, 0, 0.5984], ["O", "4b", 0.0855, 0.2564, 0.0951], ["O", "4b", 0.2491, 0.2583, 0.5955], ["O", "4b", 0.398, 0.2876, 0.8613], ["O", "4b", 0.4197, 0.2086, 0.3596]], "relaxed_in": "r²SCAN+U (U = 1.4 eV on Ti and 1 eV on V)", "starting_structure": "a calculated one from the Alexandria database"}, "ground_state": {"method": "r²SCAN+U", "program": "dft", "energy_above_hull_meV_per_atom": 124, "magnetic_order": "ferromagnetic"}, "notes_on_the_results": {"notes": ["No reliable coefficients were found. A vibration at Γ is imaginary, at 307i cm⁻¹, so in r²SCAN+U the crystal would distort, unless zero-point motion or heat holds it. The response to a strain is given only at a minimum. That vibration's kinetic energy is 72% O, 16% V and 12% Ti. Moving the atoms along the vibration at 307i cm⁻¹ would lower the space group to P1.", "The remaining notes are on the crystal's structure and ground state.", "Started from a learned potential's guess instead, DFT relaxes the crystal into another form, with space group P1 and 11.05 Å³ per atom, which is 6 meV per atom lower, and which the energy above the hull doesn't count."]}, "run_times": {"this_property": ["r²SCAN+U finite-difference Γ-point phonons with their ground state (24 atoms, 180 k-points, spin-polarised): 97 min on 16 vCPUs (Intel Xeon).", "r²SCAN+U single point with Berry-phase polarisation, 85 runs (24 atoms, 245 k-points, spin-polarised): 26 s to 3.7 min each on 16 vCPUs, summing to 2.9 h.", "HSE06 single point (24 atoms, 36 k-points, spin-polarised): 13 min on 16 vCPUs (Intel Xeon).", "HSE06 DFPT permittivity and Born charges with their ground state (24 atoms, 36 k-points, further k-points of its own for the field's response, spin-polarised): 8.6 min on 32 vCPUs (Intel Xeon).", "Together these used 80 vCPU-hours."]}}